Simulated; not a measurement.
{"formula": "C13H13F2NO5", "space_group": "P-1", "property": "orbital make-up of the electronic states", "method": {"name": "r²SCAN+rVV10, with Löwdin's projections of the states", "program": "our DFT code", "known_error": "In our tests on 61 crystals, our DFT code and VASP agreed within 0.05 eV on a centre and 1 point on a share nine times in ten, but another choice of orbitals often changes a share by 10 to 60% of itself, and typically moves a centre by 0.1 eV, or by 0.3 for an early metal's d and 0.7 for a metal's p."}, "notes": ["Our DFT code projects the states on free atoms' orbitals, made orthogonal by Löwdin's method, and our own script averages over energy, so counts and shares are approximate.", "A shell's centre is the mean energy of the middle 80% of its filled states, over all its element's atoms, and its marks are the means around their 10% and 90% points. Its count includes its share of the bonds, so a formally empty shell has one too.", "What a shell has below the lowest energy that is counted, as in the 2s bands of N, O and F, is left out, so its count can be short.", "Energies are from the valence-band top, and states are counted down to −12 eV. A shell may have gaps between its marks, so its centre is a mean and needn't be a level. Weight in a distant band can pull a mark far out, and the centre too.", "The shares of the highest filled and the lowest empty state are means over any states that are degenerate with them. Those within 0.3 eV can differ, since a flatter band nearby can outweigh that state.", "The rest of the states lies in shells that aren't named, such as most elements' outer s, or in no orbital, as between the atoms.", "The remaining notes are on the crystal's structure and ground state.", "In a crystal of molecules, the gap in r²SCAN+rVV10 was typically 35 to 45% narrower than by G₀W₀ in our tests."], "structure": {"cell": {"a": 5.385, "b": 9.427, "c": 12.201, "alpha": 81.59, "beta": 81.2, "gamma": 83.25}, "sites": [["C", "2i", 0.0008, 0.4046, 0.3891], ["C", "2i", 0.0531, 0.0559, 0.7948], ["C", "2i", 0.0297, 0.9671, 0.3142], ["C", "2i", 0.1, 0.7686, 0.4533], ["C", "2i", 0.1154, 0.7848, 0.8606], ["C", "2i", 0.1425, 0.1623, 0.5241], ["C", "2i", 0.1744, 0.6463, 0.5211], ["C", "2i", 0.224, 0.9323, 0.8444], ["C", "2i", 0.2373, 0.8517, 0.353], ["C", "2i", 0.2401, 0.3368, 0.0514], ["C", "2i", 0.2442, 0.3367, 0.3674], ["C", "2i", 0.318, 0.2125, 0.4354], ["C", "2i", 0.3979, 0.3364, 0.9386], ["H", "2i", 0.0851, 0.0757, 0.3099], ["H", "2i", 0.1147, 0.9321, 0.1432], ["H", "2i", 0.1051, 0.4319, 0.0575], ["H", "2i", 0.1472, 0.1548, 0.7838], ["H", "2i", 0.3159, 0.784, 0.2883], ["H", "2i", 0.2793, 0.3485, 0.8723], ["H", "2i", 0.361, 0.5908, 0.5059], ["H", "2i", 0.3535, 0.3267, 0.1195], ["H", "2i", 0.3755, 0.3815, 0.2985], ["H", "2i", 0.393, 0.9013, 0.375], ["H", "2i", 0.5048, 0.1569, 0.4198], ["H", "2i", 0.4774, 0.7632, 0.0649], ["H", "2i", 0.5142, 0.4264, 0.9222], ["O", "2i", 0.0821, 0.5792, 0.2388], ["O", "2i", 0.0995, 0.2097, 0.0712], ["O", "2i", 0.1874, 0.0429, 0.5964], ["O", "2i", 0.2154, 0.684, 0.8141], ["O", "2i", 0.287, 0.4059, 0.6616], ["N", "2i", 0.0724, 0.4665, 0.6824], ["F", "2i", 0.2714, 0.96, 0.9459], ["F", "2i", 0.4537, 0.9184, 0.78]], "relaxed_in": "r²SCAN+rVV10", "starting_structure": "a measured one from the Crystallography Open Database"}, "values": {"filled_shells": {"C 2p": {"electrons_per_atom": 2.6, "centre_eV": -5.15, "lower_mark_eV": -9.3, "upper_mark_eV": -1.7}, "H 1s": {"electrons_per_atom": 0.7, "centre_eV": -5.34, "lower_mark_eV": -9.9, "upper_mark_eV": -2.7}, "O 2p": {"electrons_per_atom": 4.4, "centre_eV": -4.03, "lower_mark_eV": -8.4, "upper_mark_eV": -1.2}, "N 2p": {"electrons_per_atom": 1.9, "centre_eV": -7.75, "lower_mark_eV": -8.3, "upper_mark_eV": -6.1}, "F 2p": {"electrons_per_atom": 5.2, "centre_eV": -5.76, "lower_mark_eV": -9.1, "upper_mark_eV": -3.6}}, "shares_within_0.3_eV_of_the_valence_band_top_percent": {"C 2p": 63, "O 2p": 31, "H 1s": 5, "N 2p": 1, "the rest": 1}, "shares_within_0.3_eV_of_the_conduction_band_bottom_percent": {"O 2p": 43, "C 2p": 27, "N 2p": 26, "H 1s": 1, "the rest": 3}, "shares_of_the_highest_filled_state_percent": {"C 2p": 61, "O 2p": 33, "H 1s": 3, "N 2p": 1, "the rest": 1}, "shares_of_the_lowest_empty_state_percent": {"O 2p": 42, "C 2p": 29, "N 2p": 25, "H 1s": 1, "the rest": 3}}, "ground_state": {"method": "r²SCAN+rVV10", "program": "our DFT code", "energy_above_hull_meV_per_atom": 336, "magnetic_order": "none"}, "notes_on_the_results": {"notes": ["The remaining notes are on the crystal's structure and ground state.", "Its volume ends 6% smaller than in the measured structure from which it began. The calculation leaves out thermal and zero-point expansion."]}, "run_times": {"this_property": ["Our DFT code, r²SCAN+rVV10 single point with density of states (68 atoms, 45 k-points, 330-point k-mesh for the density of states): 4.7 min on 16 vCPUs (Intel Xeon)."]}}